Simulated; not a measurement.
{"formula": "Sr5Pt3", "space_group": "P4/ncc", "property": "Bader charges", "method": {"name": "r²SCAN, with Bader's analysis of the density", "program": "our DFT code", "known_error": "In our tests on over 100 crystals, our DFT code's and VASP's mean charges of an element differed by 0.01 e in the median, and by about 0.3 e at most, in perchlorates, where our DFT code's match a calculation with all the electrons."}, "notes": ["Sites are numbered by element in the order of the structure's list, and are given only where an element's atoms differ by 0.05 e or more.", "A Bader charge is not an oxidation state: in a salt it's usually smaller, and in an alloy it also counts how the atoms share the space.", "Our own script averages the atoms' charges, and gives any maximum of the density on a bond between two like atoms of a non-metal or metalloid to those atoms.", "Electrons between the atoms, as in an electride, count as an atom's unless the density has a maximum there.", "The values leave out spin–orbit coupling."], "structure": {"origin_choice": 2, "cell": {"a": 11.644, "c": 7.165}, "sites": [["Sr", "4b", 0.75, 0.25, 0], ["Sr", "16g", 0.0461, 0.1595, 0.1067], ["Pt", "4c", 0.25, 0.25, 0.3621], ["Pt", "8f", 0.0978, 0.9022, 0.25]], "relaxed_in": "r²SCAN", "starting_structure": "a calculated one from the Open Quantum Materials Database"}, "values": {"mean_charges_e": {"Sr": 1.25, "Pt": -2.08}, "charges_of_unlike_sites_e": {"Sr1": 1.18, "Sr2": 1.26, "Pt1": -1.78, "Pt2": -2.23}, "mean_basin_volumes_Å3": {"Sr": 21.9, "Pt": 44.5}}, "ground_state": {"method": "r²SCAN", "program": "our DFT code", "energy_above_hull_meV_per_atom": 6, "magnetic_order": "none"}, "run_times": {"this_property": ["Our DFT code, r²SCAN single point with Bader charges (32 atoms, 90 k-points): 36 s on 16 vCPUs (Intel Xeon)."]}}